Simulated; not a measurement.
{"film": "Mo", "face": "Mo(321)", "precursor": "MoF6", "co_reactants": ["Al(CH3)3"], "about": "A calculated cycle of thermal atomic layer deposition (ALD), in growth on one face of the film itself, so it says nothing of nucleation on another material. Its values are calculated, and use a measurement only where they say so. The precursor and the process may never have been tried, and volatility wasn't calculated. * marks an adsorbed species, (g) a gas and (s) a solid. Formulas show which atoms are joined, and no multiple bonds.", "caveat": "In rev-vdW-DF2's tests of this slab with Cl, CO and an adatom, a finer k-mesh than the energies' moved an energy of adsorption by up to 0.02 eV (0.9%), a wider cell (where the site was the same) by 0.010 eV (0.5%), and more held layers by 0.007 eV (0.4%), where the percentages are of those energies' mean size.", "series": ["Thermal ALD on Mo(321) with Al(CH3)3, in which the metal's precursor changes", "Thermal ALD on Mo(321) from MoF6, in which the co-reactant changes", "Thermal ALD from MoF6 and Al(CH3)3, in which the film or its face changes"], "conditions": "MoF6 at 10 Pa for 2 s, then Al(CH3)3 at 100 Pa for 10 s, each followed by 5 s in vacuum. Single Al(CH3)3 units are in equilibrium with larger molecules, which are taken to land as such units with no barrier.", "method": {"slab": "The slab was cut from the crystal at rev-vdW-DF2's lattice (a = 3.149 Å), and is 8.2 Å thick, with its lowest 45% of atoms held. It has narrow (110) terraces, between close-packed steps.", "dft": "Plane-wave PAW DFT in our DFT code. Each adsorbed fragment and each step was calculated alone on a slab about 11 to 14 Å wide. Learned potentials proposed poses and paths, and rev-vdW-DF2 gave the structures and the adsorbates' harmonic vibrations. r²SCAN+rVV10, optB88-vdW and RPBE are single points on those. optB88-vdW is close kin to rev-vdW-DF2, so their agreement shows little. RPBE has no dispersion, and can leave a molecule unbound on those structures, which acts as a false barrier to its landing, so its kinetics means little for bulky precursors.", "network": "The steps were listed by rule: the loss of each ligand, the scissions of small fragments, chosen transfers of H and of ligands, and the ways to volatile products. A step outside that list may be faster. A metal complex or silane that any of our cycles doses is taken only in the pose in which it lands, even where a step makes it on the face. Some have a form that is lower by 0.2 to about 2 eV, so such a step can be far too slow. No step here joins C* to C2*, which can matter. The co-reactant by itself runs on all this cycle's steps, which depend on the precursor's ligands, so its own deposit, and whether growth counts as self-limited, can differ greatly between cycles on one face.", "rates": "Harmonic transition-state theory, on the adsorbates' own modes less a saddle's lowest, with those under 50 cm⁻¹ raised to that, and ideal gases with their full entropy. There's no tunnelling, and equivalent paths count once. Diffusion and a molecule's landing in its adsorbed state are assumed to have no barrier. An atom joins or leaves a solid, with no barrier, as a bare adatom. On a flat face a lone one usually lies well above the solid, so the last ligand may leave more easily at a real step or island. A metal atom can also do so with one of the face's O, as at a kink, and in a further run with one halogen. Either can give etching, which may or may not be real. Where DFT's layers of a compound film's own elements, or of Al or Zn, gather into islands, atoms also pass straight between those and the solids, which can speed etching as well as growth, though a step's values are a lone adatom's. Other atoms first have to leave theirs.", "simulation": "Our own mean-field rate equations, with 15 sites a nm² and nothing fitted to measurements, ran from the clean face for up to 100 cycles. Residues can go on building up for thousands, so even a growth that isn't marked as still changing may later fall, or stop. By-products never return, one with a metal, Si or B but no C or H leaves no faster than its vapour pressure in that functional allows (where it isn't also a reactant, and the calculated solids and 100 Pa of O2 can make it up; RPBE's is often many powers of ten above the others', and can give false etching), and the face keeps its structure. In a cycle, residues stay on top and block the face, and a solid that their chemical potentials favour is only noted. The precursor was also run by itself, on the steps that all its cycles on this face share, and once more with its metal's carbides, nitrides, oxides and phosphides free to grow and one atomic layer of the film within reach. Any carbon of its own can also become graphite, with no barrier, in a third such run, and in no other. In those three its own O, and its N except on a nitride, are crowded as its other fragments are. No other solid has a surface of its own, so the model can miss the growth of an oxide that ends a real window. The cycles ended sooner only where they repeated exactly, or were very slow to integrate. Any others are marked as still changing if their deposit varied by over 5% plus 0.005 atoms a nm² in the last 30, unless they swing. A swing's mean can depend on the time steps. Bare foreign adatoms that are under 1e-20 a site name no solid, unless the face also holds islands of them, or bare carbon chains.", "crowding": "A fragment's binding weakens as in DFT's layers of it, or of one with the same two or more atoms other than H, and steeply beyond the densest, which a small cell can make too sharp for a large ligand. Any other, and NH3, is raised by the layer's spreading pressure times its van der Waals footprint, and if it's volatile by at most its binding. Any attraction in DFT's layers is left out, unless single atoms gather into islands. A gas with a calculated vapour pressure counts as volatile above 1e-4 Pa, a sharp switch that can itself start or stop the growth. Only this cycle's own layers lend their curves, so another cycle on this face may crowd the same fragment differently. A molecule that may lie on top of the layer takes almost no room, so one that evaporates slowly can pile up past a layer. A metal complex's saddle is raised as its reactants are, and any other by the mean of its two sides. There are no hydrogen bonds between unlike species, so NH3 and H2O are hindered too much. In 5678 of our rev-vdW-DF2 calculations of a fragment or a saddle in a layer of another, made after this rule was chosen, the mean rise was 0.52 eV, and 0.80 eV by this rule, whose mean error was 0.50 eV (77% of the rises' mean size). 40% of those layers were of O, CO, Cl or F, and 75% on pure metals. A full layer can jam, since a step's products need their whole size in it, which can give a false lack of growth. Growth can be very sensitive to those sizes: making one residue 7% smaller cut one cycle's a hundredfold, and giving fragments that differ only in H their own sizes, in place of one, moved some onsets by over 200 K, in several functionals alike. The model also assumes that H crowds only H, that bare metal atoms crowd only each other, that a co-reactant's own O, N, halogen, Si, B, Al or Zn species crowd only each other (but for O beside a halide or oxide precursor), and that all the rest crowd each other. In DFT's layers those groups do crowd each other. The assumption stands in for a real layer's defects and for reactions on top of it, so the groups' amounts can add up to more than a real face holds. One further run has a single group."}, "checks_against_measurements": ["This model missed our pass mark against published processes (70% of each outcome right, and temperatures within 50 K, better than guessing their median and 75% in order). So did an earlier version, whose cases guided its changes. It ran at its own doses, on flat faces, and is fitted to no case, but wasn't built blind to any. Growth counted, self-limited or not, at any temperature that the paper tried, unless one foreign solid stayed favoured. The figures are rev-vdW-DF2's. Its new cases are too few for a pass. Of 6 processes that grew the metal, it grew it in 3, but all of those are just old cases with one more dose. In 6 that grew an oxide or a nitride, it grew no metal, but nothing else either. For 7 precursors, its temperatures of decomposition were a mean 219 K from the published ones (42% of the absolute temperature; +162 K with its sign), or 120 K (23%; +40 K) if their carbon can become graphite, against 85 K for guessing their median. Many of the published ones are only upper bounds, and one is disputed. On the old cases, which are no test of the changes, it grew the metal in 19 of the 24 that did (RPBE in 4, and rev-vdW-DF2 in 2 if every adsorbate crowds every other), and wrongly in 3 of the 11 that didn't. It was off by 78 K (16%; +58 K) in 18 lowest reported temperatures of growth, against 47 K for guessing, and by 267 K (50%; +255 K) in 8 of decomposition, or 126 K (24%; +37 K) with graphite, against 86 K. Temperatures outside 50 to 650 °C count as those ends, and without graphite 9 of the 15 precursors didn't decompose below 650 °C. Most of the processes that grew the metal burn the ligands of Ru, Rh or Ir, and none confirms the model's growth from a chloride, or of a silicide or an aluminide.", "Against the tabulated enthalpies of 26 whole reactions of 12 precursors (halides, carbonyls and RuO₄), for each molecule of precursor, the mean absolute error was 1.57 eV (47% of the mean size) in rev-vdW-DF2, 1.59 (47%) in r²SCAN+rVV10, 1.94 (57%) in optB88-vdW and 1.76 (52%) in RPBE. Every one was too far uphill in every method, so the methods' spread doesn't show this error. VASP repeated three of them in all but RPBE, and was a further 0.05 to 0.36 eV uphill (2% to 13% of the error). In rev-vdW-DF2, 93 differences between them of over 0.3 eV (5.1 on average) were 15% off, and 95% had the right sign. So rev-vdW-DF2 missed our pass mark (0.5 eV and 15%). For 3 that burn two precursors' ligands, the mean absolute error was 5.53 eV (8.9% of the mean size) in rev-vdW-DF2, 4.46 (7.1%) in r²SCAN+rVV10, 5.67 (9.1%) in optB88-vdW and 4.88 (7.8%) in RPBE. So rev-vdW-DF2 missed our pass mark (the same).", "Against 15 barriers of small molecules on Ru, Rh, Ir and NiAl, derived from measurements (three are those of functionals that match molecular beams, one of them RPBE), the mean absolute error was 0.41 eV (46% of the mean size) in rev-vdW-DF2, 0.50 (55%) in r²SCAN+rVV10, 0.35 (39%) in optB88-vdW and 0.16 (18%) in RPBE. On average rev-vdW-DF2 put the 7 from the gas 0.56 eV (77%) too low, the 5 splittings on the surface 0.29 eV (31%) too low and the 3 recombinations 0.28 eV (22%) too high. In rev-vdW-DF2, 29 differences between them of over 0.2 eV (0.87 on average) were 58% off, and 86% had the right sign. So rev-vdW-DF2 missed our pass mark (0.2 eV and 25%, with differences under 50% off and 85% right in sign). RPBE met it. Trends between faces are barely tested. No measured case had a halogen, a precursor or a large ligand, or was on Mo or a silicide.", "Against 9 binding energies of H, O and small molecules on Ru, Rh and Ir, derived from measurements, the mean absolute error was 0.33 eV (29% of the mean size) in rev-vdW-DF2, 0.49 (43%) in r²SCAN+rVV10, 0.33 (29%) in optB88-vdW and 0.29 (25%) in RPBE. In rev-vdW-DF2, all of them were too strong. RPBE's error is mostly that of NH₃ and two alkanes, which it binds too weakly or not at all. In rev-vdW-DF2, 7 differences between them of over 0.2 eV (0.61 on average) were 25% off, and 100% had the right sign. So rev-vdW-DF2 missed our pass mark (0.2 eV and 25%, with differences under 50% off and 85% right in sign). Trends between faces are barely tested. No measured case had a halogen, a precursor or a large ligand, or was on Mo or a compound."], "this_network": {"fragments": 40, "steps": {"with a saddle": 51, "with no saddle on their lowest proposed path": 2, "with an estimated top": 5, "dropped, since a fragment of theirs falls apart by itself": 2, "left out for want of a value": 1}, "layers": 10, "left_out": ["Mo(CH3)F5* + H* → MoF5* + CH4*"]}, "how_steps_are_given": "Each functional's list is the reaction energy and the barrier (electronic, in eV), and log10 of the rate constant per second at 200, 300 and 400 °C. All are for the bare face, and count from reactants that lie apart, so crowding changes them. A rate is the constant times each reactant's coverage, and a landing's is for one site at its dose's pressure. The bonds and the prefactor are rev-vdW-DF2's, and the prefactor goes with the electronic barrier at 300 °C. The lists of fastest steps rank only scissions, chosen transfers and desorption, and not additions or most other reverse steps, which may be faster.", "cycle": {"simulation": "rev-vdW-DF2's at 400 °C", "outcome": "no growth of Mo, with solid C favoured", "route": "A closed route for one unit of film, which doesn't run at any useful rate. It's pieced together from the commonest steps in any of that simulation's cycles, with a preference for taking up a co-reactant and for ordinary by-products.", "net": {"reaction": "MoF6(g) + 2 Al(CH3)3(g) → Mo(s) + 2 AlF3(g) + 3/2 C2H4(g) + 3 CH4(g)", "electronic energy, and free energy at 200, 300 and 400 °C with each gas at 1 bar, in eV": {"rev-vdW-DF2": [-6.49, -8.29, -8.66, -9.02], "r²SCAN+rVV10": [-6.47, -8.27, -8.64, -9.0], "optB88-vdW": [-6.43, -8.23, -8.6, -8.95], "RPBE": [-6.46, -8.26, -8.62, -8.98]}, "agreement": "The functionals agree on the sign at 300 °C, where they differ by up to 0.06 eV, or 1% of its mean size.", "by_other_methods": {"about": "Enthalpy at 298 K, partly from measurement. The gases and the solid's free atoms are in each method, in Gaussians, with rev-vdW-DF2's vibrations. The atoms condense by their elements' measured enthalpies of sublimation (CRC Handbook, 2000), and a compound forms from its elements in rev-vdW-DF2. It has no spin–orbit coupling, whose lowering of a heavy atom would put deposition further downhill. No rate or simulation uses it. Against the tabulated enthalpies of 12 reductions of gaseous halides and oxides by H₂, the mean absolute error was 0.46 eV (20% of the mean size) in ωB97M-V, 0.55 (23%) in ωB97M(2) and 0.35 (15%) in CCSD(T). So ωB97M-V missed our pass mark (0.5 eV and 15%). On the 26 reactions by which the slabs' methods were checked, the mean absolute error was 0.72 eV (21% of the mean size) in ωB97M-V, 0.85 (25%) in ωB97M(2) and 0.32 (9.4%) in CCSD(T). On the 3 that burn ligands, the mean absolute error was 1.68 eV (2.7% of the mean size) in ωB97M-V, 1.68 (2.7%) in ωB97M(2) and 0.32 (2.1%) in CCSD(T) (on the 1 that gave a value). No scored case had Rh or Ir.", "enthalpy_at_25_°C_eV": {"CCSD(T)": -9.27, "ωB97M-V": -8.37, "ωB97M(2)": -8.04}}}, "doses": [{"dose": "MoF6", "sum": "MoF6(g) + 2 Al* → Mo(s) + 2 AlF3(g)", "steps": [{"step": "MoF6(g) → MoF4* + 2 F*", "note": "No minimum was found for MoF6*, whose pieces stand for it.", "rev-vdW-DF2": [-7.3, 0.0, 3.7, 3.7, 3.7], "r²SCAN+rVV10": [-8.26, 0.0, 3.7, 3.7, 3.7], "optB88-vdW": [-7.39, 0.0, 3.7, 3.7, 3.7], "RPBE": [-5.86, 0.0, 3.7, 3.7, 3.7]}, {"step": "MoF4* → MoF3* + F*", "rev-vdW-DF2": [-0.69, 0.13, 11.6, 11.9, 12.1], "r²SCAN+rVV10": [-0.74, 0.17, 11.2, 11.5, 11.8], "optB88-vdW": [-0.68, 0.14, 11.6, 11.9, 12.0], "RPBE": [-0.84, 0.04, 12.7, 12.7, 12.8], "bonds_at_the_saddle": "Mo–F 2.57 Å", "log10_prefactor": 13.1}, {"step": "MoF3* → MoF2* + F*", "rev-vdW-DF2": [-0.69, 0.1, 12.1, 12.3, 12.5], "r²SCAN+rVV10": [-0.73, 0.13, 11.8, 12.1, 12.2], "optB88-vdW": [-0.69, 0.1, 12.2, 12.4, 12.5], "RPBE": [-0.75, 0.01, 13.0, 13.1, 13.1], "bonds_at_the_saddle": "Mo–F 2.86 Å", "log10_prefactor": 13.2}, {"step": "MoF2* → MoF* + F*", "rev-vdW-DF2": [-0.66, 0.02, 12.5, 12.6, 12.6], "r²SCAN+rVV10": [-0.66, 0.0, 12.9, 12.9, 12.9], "optB88-vdW": [-0.65, 0.03, 12.5, 12.5, 12.5], "RPBE": [-0.87, 0.0, 13.0, 13.1, 13.1], "bonds_at_the_saddle": "Mo–F 2.54 Å", "log10_prefactor": 12.7}, {"step": "MoF* → Mo* + F*", "rev-vdW-DF2": [-0.21, 0.36, 8.7, 9.4, 9.8], "r²SCAN+rVV10": [-0.3, 0.3, 9.4, 9.9, 10.3], "optB88-vdW": [-0.21, 0.36, 8.7, 9.4, 9.9], "RPBE": [-0.1, 0.44, 7.8, 8.6, 9.2], "bonds_at_the_saddle": "Mo–F 2.64 Å", "log10_prefactor": 12.5}, {"step": "Al* + F* → AlF*", "times": "2", "rev-vdW-DF2": [0.2, 0.62, 6.3, 7.4, 8.2], "r²SCAN+rVV10": [0.31, 0.7, 5.3, 6.6, 7.6], "optB88-vdW": [0.18, 0.62, 6.3, 7.4, 8.2], "RPBE": [0.07, 0.68, 5.6, 6.9, 7.8], "bonds_at_the_saddle": "Al–F 2.45 Å", "log10_prefactor": 12.8}, {"step": "AlF* + F* → AlF2*", "times": "2", "rev-vdW-DF2": [0.3, 0.41, 8.1, 8.9, 9.4], "r²SCAN+rVV10": [0.35, 0.43, 7.8, 8.6, 9.2], "optB88-vdW": [0.27, 0.4, 8.2, 9.0, 9.5], "RPBE": [0.36, 0.48, 7.3, 8.2, 8.8], "bonds_at_the_saddle": "Al–F 2.27 Å", "log10_prefactor": 12.5}, {"step": "AlF2* + F* → AlF3*", "times": "2", "rev-vdW-DF2": [0.17, 0.49, 7.3, 8.2, 8.9], "r²SCAN+rVV10": [0.19, 0.57, 6.5, 7.6, 8.3], "optB88-vdW": [0.12, 0.49, 7.4, 8.3, 8.9], "RPBE": [0.23, 0.49, 7.4, 8.3, 8.9], "bonds_at_the_saddle": "Al–F 2.63 Å", "log10_prefactor": 12.5}, {"step": "AlF3* → AlF3(g)", "times": "2", "rev-vdW-DF2": [2.65, 2.65, -11.1, -6.4, -3.0], "r²SCAN+rVV10": [3.08, 3.08, -15.7, -10.2, -6.3], "optB88-vdW": [2.66, 2.66, -11.2, -6.4, -3.1], "RPBE": [1.95, 1.95, -3.7, -0.2, 2.2], "log10_prefactor": 16.9}, {"step": "Mo* → Mo(s)", "reaction_energy_eV": {"rev-vdW-DF2": -0.52, "r²SCAN+rVV10": -0.58, "optB88-vdW": -0.5, "RPBE": -0.5}}]}, {"dose": "Al(CH3)3", "sum": "2 Al(CH3)3(g) → 2 Al* + 3/2 C2H4(g) + 3 CH4(g)", "steps": [{"step": "Al(CH3)3(g) → Al(CH3)3*", "times": "2", "rev-vdW-DF2": [-2.46, 0.0, 5.0, 4.9, 4.9], "r²SCAN+rVV10": [-2.84, 0.0, 5.0, 4.9, 4.9], "optB88-vdW": [-2.37, 0.0, 5.0, 4.9, 4.9], "RPBE": [-1.29, 0.0, 5.0, 4.9, 4.9]}, {"step": "Al(CH3)3* → Al(CH3)2* + CH3*", "times": "2", "note": "Its lowest proposed path had no saddle. Any further barrier is the height of a pose on that path over the lowest one.", "rev-vdW-DF2": [-0.74, 0.01, 12.8, 12.8, 12.9], "r²SCAN+rVV10": [-0.79, 0.0, 13.0, 13.1, 13.1], "optB88-vdW": [-0.7, 0.04, 12.4, 12.6, 12.6], "RPBE": [-0.83, 0.11, 11.7, 12.0, 12.1], "log10_prefactor": 12.9}, {"step": "Al(CH3)2* → Al(CH3)* + CH3*", "times": "2", "rev-vdW-DF2": [-0.67, 0.05, 12.5, 12.6, 12.7], "r²SCAN+rVV10": [-0.79, 0.06, 12.4, 12.5, 12.6], "optB88-vdW": [-0.62, 0.03, 12.7, 12.7, 12.8], "RPBE": [-0.58, 0.0, 13.0, 13.1, 13.1], "bonds_at_the_saddle": "Al–C 2.77 Å", "log10_prefactor": 13.1}, {"step": "Al(CH3)* → Al* + CH3*", "times": "2", "rev-vdW-DF2": [-0.48, 0.11, 11.6, 11.8, 11.9], "r²SCAN+rVV10": [-0.5, 0.14, 11.3, 11.5, 11.7], "optB88-vdW": [-0.46, 0.16, 11.1, 11.4, 11.6], "RPBE": [-0.43, 0.2, 10.7, 11.0, 11.2], "bonds_at_the_saddle": "Al–C 2.61 Å", "log10_prefactor": 12.8}, {"step": "CH3* → CH2* + H*", "times": "3", "rev-vdW-DF2": [-0.08, 0.7, 6.5, 7.5, 8.3], "r²SCAN+rVV10": [-0.16, 0.75, 6.0, 7.1, 8.0], "optB88-vdW": [-0.02, 0.82, 5.3, 6.5, 7.5], "RPBE": [0.04, 0.94, 4.0, 5.5, 6.5], "bonds_at_the_saddle": "C–H 1.53 Å", "log10_prefactor": 13.7}, {"step": "2 CH2* → C2H4*", "times": "3/2", "rev-vdW-DF2": [-0.11, 0.74, 4.4, 5.8, 6.7], "r²SCAN+rVV10": [0.01, 0.87, 3.0, 4.6, 5.8], "optB88-vdW": [-0.07, 0.73, 4.4, 5.8, 6.8], "RPBE": [0.12, 0.94, 2.2, 4.0, 5.2], "bonds_at_the_saddle": "C–C 2.66 Å", "log10_prefactor": 12.2}, {"step": "C2H4* → C2H4(g)", "times": "3/2", "rev-vdW-DF2": [1.82, 1.82, -2.4, 1.0, 3.4], "r²SCAN+rVV10": [2.09, 2.09, -5.3, -1.4, 1.4], "optB88-vdW": [1.61, 1.61, -0.3, 2.8, 4.9], "RPBE": [0.79, 0.79, 8.5, 10.0, 11.1], "log10_prefactor": 17.0}, {"step": "CH3* + H* → CH4*", "times": "3", "rev-vdW-DF2": [0.89, 1.42, -2.2, 0.5, 2.3], "r²SCAN+rVV10": [1.04, 1.53, -3.4, -0.5, 1.5], "optB88-vdW": [0.86, 1.47, -2.8, 0.0, 1.9], "RPBE": [0.77, 1.44, -2.4, 0.3, 2.2], "bonds_at_the_saddle": "C–H 1.43 Å", "log10_prefactor": 12.9}, {"step": "CH4* → CH4(g)", "times": "3", "rev-vdW-DF2": [0.23, 0.23, 11.7, 12.0, 12.2], "r²SCAN+rVV10": [0.34, 0.34, 10.6, 11.1, 11.4], "optB88-vdW": [0.25, 0.25, 11.6, 11.9, 12.1], "RPBE": [-0.11, 0.0, 13.0, 13.1, 13.1], "log10_prefactor": 14.1}]}]}, "competing_reactions": {"fastest_steps_of_each_reactant_and_ligand": {"Al(CH3)3*": [{"step": "Al(CH3)3* → Al(CH3)2* + CH3*", "values": "as above"}, {"step": "Al(CH3)3* → Al(CH3)3(g)", "rev-vdW-DF2": [2.46, 2.46, -7.7, -3.2, -0.1], "r²SCAN+rVV10": [2.84, 2.84, -11.7, -6.5, -2.9], "optB88-vdW": [2.37, 2.37, -6.7, -2.4, 0.6], "RPBE": [1.29, 1.29, 4.8, 7.1, 8.7], "log10_prefactor": 18.4}, {"step": "Al(CH3)3* + MoF4* + 2 F* → Al(CH3)3F* + MoF5*", "note": "Its top isn't a converged saddle, but is held where a learned potential's was. No minimum was found for MoF6*, whose pieces stand for it.", "rev-vdW-DF2": [2.25, 4.13, -30.3, -22.7, -17.3], "r²SCAN+rVV10": [2.51, 4.24, -31.5, -23.6, -18.1], "optB88-vdW": [2.2, 4.04, -29.2, -21.8, -16.6], "RPBE": [2.27, 4.54, -34.6, -26.2, -20.3], "log10_prefactor": 13.7}], "CH3*": [{"step": "CH3* → CH2* + H*", "values": "as above"}, {"step": "CH3* → CH3(g)", "rev-vdW-DF2": [2.82, 2.82, -12.9, -7.9, -4.4], "r²SCAN+rVV10": [2.82, 2.82, -13.0, -8.0, -4.4], "optB88-vdW": [2.76, 2.76, -12.3, -7.4, -3.9], "RPBE": [2.34, 2.34, -7.9, -3.7, -0.8], "log10_prefactor": 16.9}]}, "the_precursor_alone": {"about": "One dose and purge of the precursor on the clean face at 400 °C, in rev-vdW-DF2's simulation.", "gases_given_off_less_taken_up_per_nm2": {"MoF6(g)": -6.3, "MoF5(g)": 4.3, "MoF4(g)": 0.008}, "left_on_each_nm2": {"F*": 16}, "doubt": "For its gases to leave at 400 °C, the model's crowding has to weaken their binding: MoF5's by at least 2.1 eV. On a real face they may stay, or react in another way.", "one_of_its_routes": "MoF6(g) → MoF5(g) + F*", "steps": [{"step": "MoF6(g) → MoF4* + 2 F*", "values": "as above"}, {"step": "MoF4* + F* → MoF5*, with no saddle by assumption", "note": "Many starts of MoF5* fell apart as they relaxed on the learned potential PET-MAD, so the simulation lets it split and rejoin with no saddle, beside any path that has one. DFT didn't test that.", "reaction_energy_eV": {"rev-vdW-DF2": 1.45, "r²SCAN+rVV10": 1.57, "optB88-vdW": 1.43, "RPBE": 1.4}}, {"step": "MoF5* → MoF5(g)", "rev-vdW-DF2": [4.74, 4.74, -31.0, -22.4, -16.4], "r²SCAN+rVV10": [5.25, 5.25, -36.4, -26.8, -20.2], "optB88-vdW": [4.81, 4.81, -31.7, -23.0, -16.8], "RPBE": [3.26, 3.26, -15.2, -9.3, -5.2], "log10_prefactor": 19.3}]}, "by_thermodynamics": {"about": "Each reactant's most favourable overall reaction by itself or with the film, whatever its rate, among the calculated solids and this network's gases, by rev-vdW-DF2's free energy at 300 °C.", "MoF6": "none", "Al(CH3)3": {"reaction": "9 Mo(s) + Al(CH3)3(g) → Mo3Al(s) + 3 Mo2C(s) + 9/2 H2(g)", "electronic energy, and free energy at 200, 300 and 400 °C with each gas at 1 bar, in eV": {"rev-vdW-DF2": [-1.52, -3.78, -4.08, -4.39], "r²SCAN+rVV10": [-1.05, -3.31, -3.6, -3.91], "optB88-vdW": [-1.21, -3.47, -3.77, -4.08], "RPBE": [-0.38, -2.64, -2.94, -3.25]}, "agreement": "The functionals agree on the sign at 300 °C, where they differ by up to 1.14 eV, or 32% of its mean size."}}, "decomposition_in_the_gas": {"method": "Single points in Gaussian bases in our DFT code, on PBE0-D3(BJ) structures, for the single steps that a search with the learned potential OrbMol-v2 found likeliest. Saddles have transition-state theory's rates, and bonds that break without one a ceiling, from rejoining at every collision. The rates are for 10 Pa of the vapour in 100 Pa of N2, and are forward ones alone, so less is lost where the products rejoin. Surfaces, chains and routes of several steps aren't counted, and can be far faster. Against 5 measured rates of silanes' and aluminium alkyls' eliminations at high pressure, the rates were off by a mean factor of 18.1 in ωB97M-V, 19.8 in PBE0-D3(BJ) and 86.0 in r²SCAN-D4. As free-energy barriers, in ωB97M-V, 8 differences between them of over 0.2 eV (0.68 on average) were 29% off, and 100% had the right sign. So ωB97M-V missed our pass mark (tenfold, with differences under 50% off and 85% right in sign). No transition metal's rate was checked, nor the slowing at low pressure. These rates aren't in the simulation.", "MoF6": {"fastest_at_400_°C": "MoF6 → MoF5 + F", "log10 of a ceiling on the calculated channels' forward rate per second at 200, 300 and 400 °C": {"ωB97M-V": [-19.4, -12.8, -8.2], "PBE0-D3(BJ)": [-20.0, -13.2, -8.6], "r²SCAN-D4": [-26.0, -18.2, -12.8], "ωB97M(2)": [-21.4, -14.5, -9.6], "CCSD(T)": [-19.9, -13.2, -8.6]}}, "Al(CH3)3": {"fastest_at_400_°C": "Al(CH3)3 → Al(CH3)2 + CH3", "log10 of a ceiling on the calculated channels' forward rate per second at 200, 300 and 400 °C": {"ωB97M-V": [-21.6, -14.8, -9.9], "PBE0-D3(BJ)": [-18.9, -12.6, -8.1], "r²SCAN-D4": [-17.6, -11.4, -7.1], "ωB97M(2)": [-21.1, -14.3, -9.6], "CCSD(T)": [-20.3, -13.7, -9.0]}}}}, "simulated_growth": {"about": "Simulated every 25 °C. Growth is the metal's atoms a nm² in the last cycle, and counts from 0.15. It's unlimited, as in chemical vapour deposition, if it's over 30 or if a dose of the precursor by itself still deposits over a quarter as much after 200 to 1,900 s of it, on the shared steps, which lack any traps or routes that this cycle's add. That deposit may then still be changing, by tenfold or more. What one reactant deposits otherwise is named at about that share, and etching is a net loss of the metal. Such rates assume an endless supply of gas. Self-limited growth needn't be saturated, since the cycle may clear the residues that stop a reactant by itself. A window is where growth is self-limited, the metal's share of the deposit is within 9 at.% of the film's, the precursor doesn't go on depositing with its residues, and no foreign solid is named. One is named only if it's favoured at the end of every dose (in unlimited growth, of the precursor's), among the elements and the incomplete set of compounds, nearly all binary, that were calculated. The face also has to hold over one atom a nm² of each of its foreign elements, even if only in whole ligands, so a solid may be favoured within a window too. Of several, the one that gains most for each of its atoms is named, though another may be more stable. Where the cycles swing, and no solid passes that test in all of them, one that passes it in over half of them is named. All four functionals put every checked deposition from a halide, a carbonyl or RuO4 too far uphill, by about half of its enthalpy's mean size, so a lack of growth, or etching, may be false even where they agree.", "doubt": "In the model all sites are alike, and each fragment and top has the best place that was found, so on this face every site can act as the step's edge, and the terraces have no paths of their own. AlF or AlF3 or MoF4 leaves as fast as its vapour pressure in the model allows at 425 to 600 °C in r²SCAN+rVV10; 150 °C in optB88-vdW; 175 °C in RPBE. That rate is an upper bound, and the pressure can be several powers of ten off, so any etching, onset or end of growth there is unsure. At 350 °C in optB88-vdW the cycles don't settle, but swing, and their mean is given. Such swings need the model's uniform layer, and may not be real. Up to 400 °C the film is etched as MoF4 in only some functionals (350 to 400 °C in RPBE), so that may be their error. Near or below the simulated amounts of C*, DFT's layers rebuild the face or react, so their saturation is unsure, and a real face may go on reacting.", "rev-vdW-DF2": {"outcomes": {"50 to 475 °C": "no growth of Mo, with solid C favoured", "500 to 525 °C": "no growth of Mo, with solid C favoured; the co-reactant by itself, from the clean face, goes on depositing its own metal", "550 to 650 °C": "the cycles deposit an excess of the co-reactant's metal, with solid C favoured; the co-reactant by itself, from the clean face, goes on depositing its own metal"}, "°C": [100, 150, 200, 250, 300, 350, 400], "Mo in a cycle": [0, 0, 0, 0, 0, 0, 0], "Mo from the precursor alone": [0, 0, 0, 0, 0, 0, 0], "still_changing_in_the_last_cycle": "450 and 500 to 650 °C", "at_400_°C_where_the_cycles_give_no_growth": {"left_on_each_nm2": {"Al*": 11, "C2*": 8.6, "AlF*": 7.9, "Al(CH3)*": 2.1}}}, "r²SCAN+rVV10": {"outcomes": {"50 °C": "self-limited growth, with solid C favoured", "75 to 450 °C": "no growth of Mo, with solid C favoured", "475 to 625 °C": "no growth of Mo, with solid C favoured; the co-reactant by itself, from the clean face, goes on depositing its own metal", "650 °C": "the cycles deposit an excess of the co-reactant's metal, with solid C favoured; the co-reactant by itself, from the clean face, goes on depositing its own metal"}, "°C": [100, 150, 200, 250, 300, 350, 400], "Mo in a cycle": [0, 0, 0, 0, 0, 0, 0], "Mo from the precursor alone": [0, 0, 0, 0, 0, 0, 0], "still_changing_in_the_last_cycle": "75 and 625 to 650 °C", "earlier_cycles_that_did_grow_where_the_last_doesn't,_if_ten_or_more": {"75 °C": 37}, "where_the_layer_swings_from_cycle_to_cycle_so_that_the_last_ones'_mean_is_given": "450 to 525 °C"}, "optB88-vdW": {"outcomes": {"50 to 450 °C": "no growth of Mo, with solid C favoured", "475 to 550 °C": "no growth of Mo, with solid C favoured; the co-reactant by itself, from the clean face, goes on depositing its own metal", "575 to 650 °C": "the cycles deposit an excess of the co-reactant's metal, with solid C favoured; the co-reactant by itself, from the clean face, goes on depositing its own metal"}, "°C": [100, 150, 200, 250, 300, 350, 400], "Mo in a cycle": [0.0097, 0.11, 0, 0, 0, 0, 0], "Mo from the precursor alone": [0, 0, 0, 0, 0, 0, 0], "still_changing_in_the_last_cycle": "550 and 600 to 650 °C", "earlier_cycles_that_did_grow_where_the_last_doesn't,_if_ten_or_more": {"150 °C": 24, "175 °C": 27, "200 °C": 14}, "where_the_layer_swings_from_cycle_to_cycle_so_that_the_last_ones'_mean_is_given": "350 to 375 °C", "at_400_°C_where_the_cycles_give_no_growth": {"left_on_each_nm2": {"Al*": 11, "AlF*": 11, "C2*": 8.7, "Al(CH3)*": 0.16}}}, "RPBE": {"outcomes": {"50 to 150 °C": "no growth of Mo, with solid C favoured", "175 to 200 °C": "self-limited growth, with solid C favoured", "225 to 325 °C": "no growth of Mo, with solid C favoured", "350 °C": "etching, with solid C favoured", "375 to 450 °C": "etching, with solid C favoured; the co-reactant by itself, from the clean face, goes on depositing its own metal", "475 to 550 °C": "no growth of Mo, with solid C favoured; the co-reactant by itself, from the clean face, goes on depositing its own metal", "575 to 650 °C": "the cycles deposit an excess of the co-reactant's metal, with solid C favoured; the co-reactant by itself, from the clean face, goes on depositing its own metal"}, "°C": [100, 150, 200, 250, 300, 350, 400], "Mo in a cycle": [0, 0.031, 0.29, 0, -0.02, -0.18, -0.52], "Mo from the precursor alone": [0, 0, 0, -0.02, -1.0, -26, -48000], "atoms from Al(CH3)3 alone, in one dose after a long exposure of the clean face": [0, 0, 0, 0, 0.021, 0.092, 0.3], "still_changing_in_the_last_cycle": "175 to 225, 325 to 525 and 575 to 650 °C", "earlier_cycles_that_did_grow_where_the_last_doesn't,_if_ten_or_more": {"225 °C": 64, "250 °C": 32, "275 °C": 18, "300 °C": 12}, "where_the_layer_swings_from_cycle_to_cycle_so_that_the_last_ones'_mean_is_given": "550 °C", "at_150_°C_where_the_cycles_give_no_growth": {"left_on_each_nm2": {"C*": 9.3, "Al(CH3)2*": 1.9, "Al(CH3)*": 0.94, "Al*": 0.78}, "most_limiting_step": "MoF4* → MoF3* + F*, in the dose and purge of MoF6. Its barrier on the bare face is 0.04 eV. Made ten times faster both ways, it raises the growth a few cycles later from 0.03 to 0.18, the most of 28 tried that pile up no residue. Over the last 20 of 200 more cycles the mean growth is 0.15 with that haste, and 0.023 without."}}, "rev-vdW-DF2, if every adsorbate crowds every other": {"50 to 400 °C": "no growth of Mo, with solid MoF3 favoured", "425 to 450 °C": "no growth of Mo", "475 °C": "no growth of Mo, with solid C favoured", "500 to 650 °C": "etching, with solid C favoured"}, "rev-vdW-DF2, if a metal atom can join or leave the film with one halogen, as at a kink": {"50 to 475 °C": "no growth of Mo, with solid C favoured", "500 to 525 °C": "no growth of Mo, with solid C favoured; the co-reactant by itself, from the clean face, goes on depositing its own metal", "550 to 650 °C": "the cycles deposit an excess of the co-reactant's metal, with solid C favoured; the co-reactant by itself, from the clean face, goes on depositing its own metal"}}, "one_simulated_cycle": {"about": "Cycle 100 of rev-vdW-DF2's simulation at 400 °C, on each nm². Only the largest amounts are given.", "doses": [{"dose": "MoF6", "gases_given_off_less_taken_up": {"CH3(g)": 0.082, "MoF6(g)": -0.051, "MoF4(g)": 0.051, "AlF(g)": 0.0056}, "left_after_its_purge": {"Al*": 11, "C2*": 8.6, "AlF*": 8.1, "Al(CH3)*": 2.0, "C*": 0.1}}, {"dose": "Al(CH3)3", "gases_given_off_less_taken_up": {"CH3(g)": 0.32, "AlF(g)": 0.16, "Al(CH3)3(g)": -0.15}, "left_after_its_purge": {"Al*": 11, "C2*": 8.6, "AlF*": 7.9, "Al(CH3)*": 2.1, "C*": 0.1}}], "atoms_still_piling_up_in_each_cycle": {"H": 0.14, "C": 0.05}}, "simulated_window_up_to_400_°C": {"rev-vdW-DF2": "none", "r²SCAN+rVV10": "none", "optB88-vdW": "none", "RPBE": "none", "agreement": "No functional has one.", "rev-vdW-DF2, if every adsorbate crowds every other": "none", "rev-vdW-DF2, if the steps whose tops weren't found have no barrier": "none", "rev-vdW-DF2, if a metal atom can join or leave the film with one halogen, as at a kink": "none", "self-limited growth, without the window's other conditions": {"rev-vdW-DF2": "none", "r²SCAN+rVV10": "50 °C", "optB88-vdW": "none", "RPBE": "175 to 200 °C"}}}